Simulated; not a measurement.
{"formula": "Sr5MnFe4O10", "space_group": "Fmmm", "property": "band gap", "method": {"name": "HSE06, without phonons or spin–orbit coupling", "program": "dft", "known_error": "In our tests on 44 magnetic insulators of 3d metals, HSE06 missed the measured gap, mostly an edge of absorption, by 0.7 eV on average, and was usually too wide."}, "notes": ["Whether the gap is direct is left open, since the calculated cell is nearly 10 copies of a smaller one, whose bands it folds together.", "HSE06 can hold up moments and open a false gap in a compound that is really a metal, as many with one d electron or a mixed valence are.", "The remaining notes are on the crystal's structure and ground state.", "r²SCAN+U can choose the wrong magnetic order, or give one to a crystal that really has none."], "caution": "The crystal's structure or ground state is in some doubt; see the notes after the results.", "values": {"band_gap_eV": 0.92, "gap_type": null, "least_direct_gap_eV": null, "sizes_of_the_largest_moments_within_atomic_spheres_μB": {"Mn": 3.94, "Fe": 3.42}}, "structure": {"cell": {"a": 6.904, "b": 8.031, "c": 39.998}, "sites": [["Sr", "8f", 0.25, 0.25, 0.25], ["Sr", "16j", 0.25, 0.25, 0.0498], ["Sr", "16j", 0.25, 0.25, 0.1499], ["Mn", "4a", 0, 0, 0], ["Mn", "4b", 0, 0, 0.5], ["Fe", "8i", 0, 0, 0.0999], ["Fe", "8i", 0, 0, 0.2], ["Fe", "8i", 0, 0, 0.3], ["Fe", "8i", 0, 0, 0.4], ["O", "8h", 0, 0.2383, 0], ["O", "8i", 0, 0, 0.0488], ["O", "8i", 0, 0, 0.1501], ["O", "8i", 0, 0, 0.25], ["O", "8i", 0, 0, 0.3502], ["O", "8i", 0, 0, 0.4492], ["O", "16m", 0, 0.2474, 0.1], ["O", "16m", 0, 0.2498, 0.3]], "relaxed_in": "r²SCAN+U (U = 1.7 eV on Mn and 2.5 eV on Fe)", "starting_structure": "a calculated one from the Materials Project"}, "ground_state": {"method": "r²SCAN+U", "program": "dft", "energy_above_hull_meV_per_atom": 42, "band_gap_eV": 0.5, "magnetic_order": "ferrimagnetic"}, "notes_on_the_results": {"notes": ["The remaining notes are on the crystal's structure and ground state.", "The lowest calculated mixture of competing phases rests on the fitted energy of Fe, with which that metal's compounds are usually off by 0.1 eV for each of its atoms, and seldom by over 0.3. Alloys and other metal-rich compounds of Fe are left out in r²SCAN+U, and one of them might lower the mixture."]}, "run_times": {"this_property": ["HSE06 single point with band energies, 3 runs (40 atoms, 15 k-points, spin-polarised): from 66 s to 2.2 min (both of those: bands at 6 k-points) on 32 vCPUs, summing to 5.2 min.", "PBEsol+U single point, 2 runs (40 atoms, 9 k-points, spin-polarised): 44 to 47 s each on 4 vCPUs (Intel Xeon).", "PBEsol+U search for the lowest filling of the orbitals (40 atoms, 9 k-points, spin-polarised, light settings): 1.7 min on 4 vCPUs (Intel Xeon).", "Together these used 3.0 vCPU-hours."]}}